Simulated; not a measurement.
{"formula": "Sr2NiAsO6", "space_group": "Fm-3m", "property": "electric field gradients and quadrupole couplings", "method": {"name": "r²SCAN+U (U = 2.4 eV on Ni)", "program": "dft", "known_error": "In our tests on 74 crystals, none a known magnet or with a U, 83 quadrupole couplings lay typically 10% from the measured ones, but small ones can be far off, and in four salts with nearly degenerate d orbitals Fe's Mössbauer splittings were mostly 1.6 to 3 times too large."}, "notes": ["The gradients are for atoms at rest. Vzz is the tensor's principal value of largest size. A coupling is the size of eQVzz/h, for the isotope's tabulated quadrupole moment Q (Stone, IAEA, INDC(NDS)-0833, 2021).", "The gradients are those of the magnetic state, whose order, uneven filling of the orbitals or slight distortion can give a site a gradient or an asymmetry that the structure's symmetry forbids. Where it makes a site's atoms differ, the largest is given. An NQR line leaves out the hyperfine field of that order, which would split it.", "The remaining notes are on the crystal's structure and ground state.", "r²SCAN+U can choose the wrong magnetic order, or give one to a crystal that really has none."], "caution": "The crystal's structure or ground state is in some doubt; see the notes after the results.", "structure": {"cell": {"a": 7.735}, "sites": [["Sr", "8c", 0.25, 0.25, 0.25], ["Ni", "4a", 0, 0, 0], ["As", "4b", 0.5, 0.5, 0.5], ["O", "24e", 0.2642, 0, 0]], "relaxed_in": "r²SCAN+U (U = 2.4 eV on Ni)", "starting_structure": "a guess, made by putting other elements into a known structure and scaling its cell"}, "values": {"sites": {"Sr": {"Vzz_1e21_V_per_m2": 0.0}, "Ni": {"Vzz_1e21_V_per_m2": 0.0}, "As": {"Vzz_1e21_V_per_m2": 0.0}, "O": {"Vzz_1e21_V_per_m2": 9.69, "asymmetry": 0.0, "Vzz_axis": "along ⟨100⟩ (towards a neighbouring As)", "isotope": "17O", "quadrupole_coupling_size_MHz": 6.0, "highest_NQR_line_MHz": 1.8}}}, "ground_state": {"method": "r²SCAN+U", "program": "dft", "energy_above_hull_meV_per_atom": 164, "magnetic_order": "ferromagnetic"}, "notes_on_the_results": {"notes": ["Among the atoms of O, Vzz lies along 3 different directions.", "By Löwdin's projections, O's p orbital along the axis of Vzz holds 1.53 electrons, and the two across it 1.74 each on average. These counts move charge from anions to cations, so they compare only between sites with like neighbours, and to about 0.03 electron. In our tests such counts followed large changes of a gradient, but not always those of about 10%.", "The remaining notes are on the crystal's structure and ground state.", "The crystal's relaxation began in space group I4/m with 10 atoms in the primitive cell, and ended within 0.03 Å of the higher symmetry of space group Fm-3m.", "The Ni ions lie on a symmetry axis and, by a rough count from the net moment, may have their d level partly filled. Uniform strains that split it led to no clearly lower state, but no run started from a Jahn–Teller distortion that alternates from ion to ion. So r²SCAN+U could have missed a gap that needs such a distortion, or an order of the orbitals or charges.", "The electrons with a U may settle in several states, and this is the lowest that a search found in this cell.", "The crystal comes out as a metal with its U, which suits insulators: a U favours moments, and an order of charges or orbitals that would open a gap can be missed."]}, "run_times": {"this_property": ["r²SCAN+U single point with electric field gradients, 2 runs (10 atoms, spin-polarised): 47 s (12×12×12 k-mesh) and 2.0 min (15×15×15 k-mesh) on 16 vCPUs (AMD EPYC).", "r²SCAN+U single point (10 atoms, 9×9×9 k-mesh, spin-polarised): 24 s on 16 vCPUs (AMD EPYC).", "Together these used 51 vCPU-minutes."]}}